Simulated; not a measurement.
{"formula": "CaPd3Al", "space_group": "Cm", "property": "electric field gradients and quadrupole couplings", "method": {"name": "r²SCAN", "program": "our DFT code", "known_error": "In our tests on 74 crystals, 83 quadrupole couplings of various elements lay typically 10% from the measured ones, and within 25% four times in five, though small ones can be far off."}, "notes": ["The gradients are for atoms at rest. Vzz is the tensor's principal value of largest size. A coupling is the size of eQVzz/h, for the isotope's tabulated quadrupole moment Q (Stone, IAEA, INDC(NDS)-0833, 2021). A site's number counts its element's sites in the structure's order."], "caution": "Some of these results are doubtful; see the notes after them.", "values": {"sites": {"Ca1": {"Vzz_1e21_V_per_m2": -1.34, "asymmetry": 0.8, "isotope": "43Ca", "quadrupole_coupling_size_MHz": 1.32, "highest_NQR_line_MHz": 0.264}, "Ca2": {"Vzz_1e21_V_per_m2": 3.07, "asymmetry": 0.27, "isotope": "43Ca", "quadrupole_coupling_size_MHz": 3.03, "highest_NQR_line_MHz": 0.645}, "Pd1": {"Vzz_1e21_V_per_m2": -13.5, "asymmetry": 0.73, "isotope": "105Pd", "quadrupole_coupling_size_MHz": 216, "highest_NQR_line_MHz": 59.7}, "Pd2": {"Vzz_1e21_V_per_m2": -9.57, "asymmetry": 0.48, "isotope": "105Pd", "quadrupole_coupling_size_MHz": 153, "highest_NQR_line_MHz": 44.0}, "Pd3": {"Vzz_1e21_V_per_m2": 8.93, "asymmetry": 0.45, "isotope": "105Pd", "quadrupole_coupling_size_MHz": 143, "highest_NQR_line_MHz": 41.2}, "Pd4": {"Vzz_1e21_V_per_m2": 10.9, "asymmetry": 0.67, "isotope": "105Pd", "quadrupole_coupling_size_MHz": 174, "highest_NQR_line_MHz": 48.5}, "Al1": {"Vzz_1e21_V_per_m2": -2.56, "asymmetry": 0.74, "Vzz_axis": "at 46° to its shortest bond (to Pd)", "isotope": "27Al", "quadrupole_coupling_size_MHz": 9.06, "highest_NQR_line_MHz": 2.5}, "Al2": {"Vzz_1e21_V_per_m2": 1.77, "asymmetry": 0.49, "Vzz_axis": "along b", "isotope": "27Al", "quadrupole_coupling_size_MHz": 6.28, "highest_NQR_line_MHz": 1.81}}}, "structure": {"cell": {"a": 9.935, "b": 5.743, "c": 7.691, "beta": 124.84}, "sites": [["Ca", "2a", 0, 0, 0], ["Ca", "2a", 0.0927, 0, 0.5666], ["Pd", "2a", 0.4124, 0, 0.9496], ["Pd", "2a", 0.5891, 0, 0.5344], ["Pd", "4b", 0.328, 0.2415, 0.1817], ["Pd", "4b", 0.3614, 0.2368, 0.5905], ["Al", "2a", 0.6272, 0, 0.8783], ["Al", "2a", 0.6792, 0, 0.2876]], "relaxed_in": "r²SCAN", "starting_structure": "a calculated one from the Alexandria database"}, "ground_state": {"method": "r²SCAN", "program": "our DFT code", "energy_above_hull_meV_per_atom": 84, "magnetic_order": "none"}, "notes_on_the_results": {"notes": ["By Löwdin's projections, Al1's p orbital along the axis of Vzz holds 0.82 electrons, and the two across it 0.68 each on average; Al2's p orbital along the axis of Vzz holds 0.68 electrons, and the two across it 0.77 each on average. These counts move charge from anions to cations, so they compare only between sites with like neighbours, and to about 0.03 electron. In our tests an imbalance of under 0.2 electron followed the gradient poorly.", "The gradient at Pd1, Pd2, Pd3 and Pd4 is what is left of large parts that cancel. In our repeats of gradients over 0.3 × 10²¹ V/m² that passed our other checks, our DFT code's and VASP's sizes differed by over a quarter at 3 of 36 sites of Pd and 12 of 55 of Pt.", "At Ca1, Ca2, Pd1, Pd2, Pd3 and Pd4, a coarser mesh of k-points may change the gradient by up to a quarter, or by 0.04 × 10²¹ V/m² where it is small."]}, "run_times": {"this_property": ["Our DFT code, r²SCAN single point with electric field gradients, 2 runs (10 atoms): 30 s (1,089 k-points) and 53 s (2,156 k-points) on 16 vCPUs (AMD EPYC).", "Our DFT code, r²SCAN single point (10 atoms, 525 k-points): 24 s on 16 vCPUs (AMD EPYC).", "Together these used 29 vCPU-minutes."]}}